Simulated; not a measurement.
{"formula": "PbNi(SeO3)2", "space_group": "Cmc2_1", "property": "lattice thermal conductivity", "of": {"temperature_K": 300}, "method": {"name": "the phonons' Boltzmann equation with three-phonon, four-phonon and isotope scattering but none by spins, and wave-like tunnelling between branches, on forces from r²SCAN+U", "program": "The DFT code, phono3py 4.13 and FourPhonon 1.3, with our own scripts for the force constants", "known_error": "In our test of r²SCAN near 300 K on 7 crystals with such strongly damped phonons, it was typically a factor of 1.4 from the measured value, and mostly too low. None of those was a metal or a magnet, or held hydrogen."}, "notes": ["The conductivity is a mean over directions, for the perfect lattice as it is at 0 K, whether or not that survives to this temperature.", "The force constants were fitted to the forces in 36 randomly displaced supercells, with Born charges found by perturbation theory with PBEsol+U, on the crystal as relaxed in that, with a U of 6.2 eV on Ni.", "The strongest bonds set the cubic forces' share, which says little of a loosely held atom.", "The carriers' medians are weighted by the heat that each mode carries, and that of the free path needn't be the product of the other two. These medians follow whichever modes still carry the heat, so more scattering can raise them.", "The carriers' speed along a direction is only its part that way, and the figures that name no direction are of the mean.", "Branches are counted from the lowest at each wavevector.", "The phonons' mesh has 270 wavevectors, and a listed mode's share of the heat is that of all its equivalent wavevectors together. The modes nearest Γ also stand for the longer waves that the mesh misses, so their shares, and those of the lowest frequencies, depend on the mesh. The four-phonon rates are sampled at random, so the lifetime and share of a mode that is scattered mostly that way can be far off.", "Tunnelling between branches is in the conductivity, and is left out of the shares of the heat and of the medians.", "An element's sites are numbered in the order in which the structure lists them.", "The heat capacity and the diffusivity too are the vibrations' alone.", "Wavevectors q are in the reciprocal axes of the conventional cell.", "The vibrations are calculated without spin–orbit coupling, which can shift them with such heavy atoms.", "The remaining notes are on the crystal's structure and ground state.", "A real form can lie above another if it is made at high pressure or temperature. DFT can also misrank two forms, as r²SCAN puts rutile above anatase, and hcp Co above bcc.", "In our tests on oxides of divalent Mn or Ni, the gap in r²SCAN with a U was mostly too narrow, by up to 1.8 eV.", "With spin–orbit coupling a gap in r²SCAN+U is usually too narrow, so it needn't be nearer the real one than the gap without.", "r²SCAN+U can choose the wrong magnetic order, or give one to a crystal that really has none."], "caution": "Some of these results are doubtful; see the notes after them.", "values": {"conductivity_W_per_m_K": 1.2, "conductivity_by_axis_W_per_m_K": {"a": 1.7, "b": 1.3, "c": 0.64}, "isotopically_pure_conductivity_W_per_m_K": 1.2, "conductivity_in_100_nm_grains_W_per_m_K": 1.1, "conductivity_by_axis_within_one_100_nm_grain_W_per_m_K": {"a": 1.6, "b": 1.2, "c": 0.55}, "frequency_below_which_heat_is_carried_in_100_nm_grains_cm-1": {"50%": 51, "90%": 274}, "percent_of_heat_by_the_lowest_three_branches_in_100_nm_grains": 39, "lattice_thermal_diffusivity_mm2_per_s": 0.54, "isochoric_heat_capacity_MJ_per_m3_K": 2.25, "heat_carriers": {"median_free_path_nm": 5.6, "median_speed_km_per_s": 1.7, "median_lifetime_ps": 3.6, "percent_of_heat_capacity_that_carries_half_the_heat": 1.5}, "heat_carriers_along_the_best_direction": {"median_speed_km_per_s": 1.4, "median_lifetime_ps": 3.1, "percent_of_heat_capacity_that_carries_half_the_heat": 1.4}, "heat_carriers_along_the_worst_direction": {"median_speed_km_per_s": 1.4, "median_lifetime_ps": 7.0, "percent_of_heat_capacity_that_carries_half_the_heat": 0.19}, "frequency_below_which_heat_is_carried_cm-1": {"50%": 44, "90%": 224}, "percent_of_heat_by_frequency_cm-1": {"0 to 50": 56, "50 to 100": 17, "100 to 150": 10, "150 to 200": 6, "200 to 250": 2, "250 to 300": 2, "300 to 350": 2, "350 to 400": 1, "over 400": 4}, "percent_of_heat_by_branch": {"1": 14, "2": 23, "3": 8, "4": 5, "5": 12, "6": 1, "7 to 60": 37}, "modes_that_carry_the_most_heat": [{"branch": 2, "at": "q = (1/9, 0, 0)", "equivalent_wavevectors": 2, "frequency_cm-1": 18, "speed_km_per_s": 2.5, "lifetime_ps": 36, "percent_of_heat": 3.9}, {"branch": 2, "at": "q = (0, 1/5, 1/3)", "equivalent_wavevectors": 4, "frequency_cm-1": 26, "speed_km_per_s": 2.0, "lifetime_ps": 17, "percent_of_heat": 2.8}, {"branch": 2, "at": "q = (1/9, 1/5, 0)", "equivalent_wavevectors": 4, "frequency_cm-1": 25, "speed_km_per_s": 2.3, "lifetime_ps": 16, "percent_of_heat": 2.8}, {"branch": 5, "at": "q = (0, 0, 1/3)", "equivalent_wavevectors": 2, "frequency_cm-1": 36, "speed_km_per_s": 2.8, "lifetime_ps": 12, "percent_of_heat": 2.7}, {"branch": 5, "at": "q = (0, 1/5, 1/3)", "equivalent_wavevectors": 4, "frequency_cm-1": 44, "speed_km_per_s": 2.9, "lifetime_ps": 7.3, "percent_of_heat": 2.5}, {"branch": 1, "at": "q = (1/9, 1/5, 0)", "equivalent_wavevectors": 4, "frequency_cm-1": 19, "speed_km_per_s": 2.0, "lifetime_ps": 18, "percent_of_heat": 2.5}, {"branch": 1, "at": "q = (1/9, 0, 0)", "equivalent_wavevectors": 2, "frequency_cm-1": 15, "speed_km_per_s": 2.2, "lifetime_ps": 29, "percent_of_heat": 2.4}, {"branch": 1, "at": "q = (0, 1/5, 0)", "equivalent_wavevectors": 2, "frequency_cm-1": 12, "speed_km_per_s": 1.7, "lifetime_ps": 37, "percent_of_heat": 2.1}], "heat_capacity_weighted_anharmonic_linewidth_percent_of_frequency": 4.3, "cubic_forces_at_classical_thermal_displacements_percent_of_harmonic": 15, "four_phonon_percent_of_heat_carrying_phonons_scattering": 20, "tunnelling_percent_of_conductivity": 24}, "structure": {"cell": {"a": 5.479, "b": 9.211, "c": 11.519}, "sites": [["Pb", "4a", 0, 0.1727, 0], ["Ni", "4a", 0, 0.1665, 0.3164], ["Se", "4a", 0, 0.1693, 0.6607], ["Se", "4a", 0, 0.4864, 0.853], ["O", "4a", 0, 0.0633, 0.7814], ["O", "4a", 0, 0.35, 0.4208], ["O", "8b", 0.2286, 0.3962, 0.9266], ["O", "8b", 0.2477, 0.2791, 0.6849]], "relaxed_in": "r²SCAN+U (U = 2.4 eV on Ni)", "starting_structure": "a measured one from the Crystallography Open Database"}, "ground_state": {"method": "r²SCAN+U", "program": "dft", "energy_above_hull_meV_per_atom": 6, "magnetic_order": "antiferromagnetic"}, "notes_on_the_results": {"notes": ["The forces are those of the antiferromagnetic state that was calculated, at 0 K. Its spins then have less symmetry than the crystal, so the fit averages the force constants over their domains, and misses the harmonic forces by 0.4%. Heat that the spins carry is left out, and so is their scattering of phonons. That scattering would lower the lattice's part, above all where the spins are disordered. In our test at 300 K, MnF₂, MnO and MnTe, and NiO and Fe₂O₃ with a U, came out at 0.7 to 1.4 times their measured conductivities, but Cr₂O₃ at 3.4 times.", "The conductivity would be 29% higher without four-phonon scattering, and 1% lower in the relaxation-time approximation.", "Our own correction for the longest sound waves, which phono3py's mesh samples poorly, gives 10% of the conductivity.", "The grains' walls are taken to scatter every phonon. The conductivity in grains includes 0.30 W/(m K) of tunnelling, which was calculated again with the walls' scattering added to the modes' widths. The values by axis within one grain include tunnelling.", "Tunnelling isn't calculated again for the mean values without four-phonon scattering and with one isotope of each element, but is held at 0.30 W/(m K).", "By the fitted force constants, the lowest optical mode at Γ is 34 cm⁻¹, moving the atoms mostly along a, with 81% of its kinetic energy on Pb; and the lowest mode of the waves that double the cell, at q = (0, 0, 1/2), is 22 cm⁻¹, moving the atoms mostly along b, with 38% of its kinetic energy on Pb, 31% on Se (16% on Se2 and 15% on Se1), 19% on O and 12% on Ni. Under 40 cm⁻¹ the fit can be off by tens of cm⁻¹, and can hide a weak instability. A mode can be low because its atoms are heavy, so these shares needn't show which atom is held most loosely.", "At 300 K its phonons are strongly damped. Heat then also shifts their frequencies, which is left out, and can change the value by a third or more.", "A separate calculation of its harmonic spectrum, by frozen waves, found no imaginary mode at its own wavevectors.", "The remaining notes are on the crystal's structure and ground state.", "The crystal lies 6 meV per atom above another structure of this formula, a measured one (COD 4342415) in space group Pnma.", "The ground state's band edges weren't searched for again with spin–orbit coupling, so its gap with that may be too wide."]}, "run_times": {"this_property": ["Drawing of randomly displaced supercells: 3 s on 4 vCPUs (AMD EPYC).", "r²SCAN+U single point, 40 runs (spin-polarised): from 31 s (120 atoms, 2 k-points) to 4.0 min (200 atoms, 4 k-points) on 16 vCPUs, summing to 66 min.", "PBEsol+U single point (40 atoms, 16 k-points, spin-polarised): 35 s on 4 vCPUs (AMD EPYC).", "PBEsol+U single point (40 atoms, 64 k-points, spin-polarised): 37 s on 16 vCPUs (AMD EPYC).", "PBEsol+U relaxation (40 atoms, 16 k-points, spin-polarised, 7 steps): 41 s on 16 vCPUs (AMD EPYC).", "PBEsol+U single point with band energies, 3 runs (40 atoms, 64 k-points, spin-polarised): from 83 s (bands at 34 k-points) to 95 s (bands at 49 k-points) on 16 vCPUs (AMD EPYC), summing to 4.5 min.", "PBEsol+U DFPT permittivity and Born charges with their ground state (40 atoms, 16 k-points, further k-points of its own for the field's response, spin-polarised): 3.0 min on 16 vCPUs (AMD EPYC).", "phono3py and FourPhonon, phonon Boltzmann transport with three-phonon scattering and randomly sampled four-phonon processes, after a fit of force constants to given forces (20 atoms, 270 three-phonon q-points): 5.6 min on 16 vCPUs (AMD EPYC).", "Together these used 21 vCPU-hours."]}}